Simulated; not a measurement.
{"formula": "YAu4Al2", "space_group": "Pnma", "property": "orbital make-up of the electronic states", "method": {"name": "r²SCAN, with Löwdin's projections of the states", "program": "our DFT code", "known_error": "In our tests on 61 crystals, our DFT code and VASP agreed within 0.05 eV on a centre and 1 point on a share nine times in ten, but another choice of orbitals often changes a share by 10 to 60% of itself, and typically moves a centre by 0.1 eV, or by 0.3 for an early metal's d and 0.7 for a metal's p."}, "notes": ["Our DFT code projects the states on free atoms' orbitals, made orthogonal by Löwdin's method, and our own script averages over energy, so counts and shares are approximate.", "A shell's centre is the mean energy of the middle 80% of its filled states, over all its element's atoms, and its marks are the means around their 10% and 90% points. Its count includes its share of the bonds, so a formally empty shell has one too.", "Energies are from the Fermi level, and states are counted down to −12 eV, or −17 for Y 4d and Al 3p. A shell may have gaps between its marks, so its centre is a mean and needn't be a level. Weight in a distant band can pull a mark far out, and the centre too.", "Densities of states are of both spins, and are converged to about 5%, except beside narrow peaks and in dips. Those at the Fermi level are averaged over about 0.1 eV, so beside a steep edge they take in its tail.", "The rest of the states lies in shells that aren't named, such as most elements' outer s, or in no orbital, as between the atoms. Most metals' empty p shells aren't projected on, so their neighbours' counts and shares take in part of that weight.", "The d shell of Y is wide enough to take in part of the neighbours' states, so its weight in the filled states and at the Fermi level can be too high.", "These states are calculated without spin–orbit coupling, which would split Au 5d."], "values": {"filled_shells": {"Y 4d": {"electrons_per_atom": 2.2, "centre_eV": -2.91, "lower_mark_eV": -7.0, "upper_mark_eV": -0.3}, "Au 5d": {"electrons_per_atom": 9.6, "centre_eV": -5.16, "lower_mark_eV": -6.5, "upper_mark_eV": -3.6}, "Al 3p": {"electrons_per_atom": 2.5, "centre_eV": -3.82, "lower_mark_eV": -7.2, "upper_mark_eV": -0.5}}, "states_at_the_fermi_level_per_eV_per_atom": 0.39, "mean_states_per_eV_per_atom_in_ranges_from_the_fermi_level": {"−1.5 to 0 eV": 0.39, "−0.3 to 0 eV": 0.42, "0 to 0.3 eV": 0.38, "0 to 1.5 eV": 0.35}, "shares_at_the_fermi_level_percent": {"Al 3p": 36, "Y 4d": 29, "Au 5d": 13, "the rest": 22}, "states_at_the_fermi_level_per_eV_per_atom_of_its_element": {"Y 4d": 0.81, "Au 5d": 0.088, "Al 3p": 0.5}}, "structure": {"cell": {"a": 17.098, "b": 4.461, "c": 6.89}, "sites": [["Y", "4c", 0.1428, 0.25, 0.0257], ["Au", "4c", 0.068, 0.25, 0.4649], ["Au", "4c", 0.3051, 0.25, 0.2476], ["Au", "4c", 0.3147, 0.25, 0.8288], ["Au", "4c", 0.4651, 0.25, 0.3768], ["Al", "4c", 0.2145, 0.25, 0.5431], ["Al", "4c", 0.4653, 0.25, 0.759]], "relaxed_in": "r²SCAN", "starting_structure": "a calculated one from the Alexandria database"}, "ground_state": {"method": "r²SCAN", "program": "our DFT code", "energy_above_hull_meV_per_atom": 41, "magnetic_order": "none"}, "notes_on_the_results": {"notes": ["Within 1.5 eV of the Fermi level the density of states, per eV and atom and averaged over about 0.1 eV, is highest (0.45) at −0.40 eV. Within 1.5 eV of the Fermi level it is lowest (0.28) at −1.30 eV."]}, "run_times": {"this_property": ["Our DFT code, r²SCAN single point with density of states (28 atoms, 120 k-points, 600-point k-mesh for the density of states): 3.0 min on 16 vCPUs (Intel Xeon)."]}}